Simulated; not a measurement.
{"material": "amorphous Mg₀.₅Si₀.₅O₁.₂₉N₀.₁₄ on 4H-SiC", "family": "amorphous insulators on GaN and silicon carbide", "design": {"channel": "4H-SiC", "host": "Si", "guest": "Mg", "share": 0.5, "nitrogen": 0.1}, "what": "one cell of amorphous Mg₀.₅Si₀.₅O₁.₂₉N₀.₁₄", "formula": "Mg26N8O66Si26", "method": "Quenched from the melt with the learned potential PET-MAD, which also gave the vibrations, and relaxed with its cell in r²SCAN (our DFT code). The gap with vibrations is from one snapshot, so its difference from the gap at rest is noisy. A gap is at Γ. It passes over one filled level for every 20 anions, and up to as many empty ones that are spread over fewer than ten atoms. The optical permittivity is from r²SCAN in VASP.", "check_against_measurements": {"summary": "Barriers for holes were compared with 18 photoemission values from three groups, mostly of simple oxides on GaN. A change of insulator within one group's values was 0.63 eV off, against 1.03 eV for predicting no change, but among the metal oxides alone it was hardly better than predicting no change. Barriers for electrons failed the same check (1.6 eV off, no better than no change), and oxynitrides, the interface's own dipole and the other properties are unchecked.", "properties": {"barrier for holes": {"bar": "missed, with an error in a change of 0.63 eV, where 0.5 was allowed and predicting no change gives 1.03", "least_change_taken_as_resolved": "0.65 eV"}}, "failed": {"barrier for electrons": "an error in a change of 1.63 eV, against a bar of 0.50 and 1.60 for predicting no change"}}, "known_limit": "Against 12 measured cases on GaN and SiC, ten of this method's conduction edges were within about 0.8 eV, as often high as low. MgO's was about 3 eV too low, and that of an oxide of Al and Ti 1.5 eV too high. So a change in the barrier for electrons between insulators was no better than predicting none.", "caveats": ["By our own rule, a cell is partly crystallised if its cations' strongest Bragg peak is over half a perfect crystal's. Glassy ones have 0.15 to 0.4 of it, and some lie between.", "The hybrid's gaps of these glasses can miss those of real films by about 2 eV either way. Silica's is 9.9 eV against a measured 8.9 (Afanas'ev and Stesmans, 2000), and MgO's barriers on GaN are 2.3 eV for holes and 0.1 for electrons, against a measured 1.2 and 2.8 (Supardan and colleagues, 2019)."], "quench_ps": 15.0, "partly_crystallised": false, "density_g_cm3": 2.626, "optical_permittivity_zz": 2.567, "gap_ev": {"r2scan": 4.171, "hse06": 5.123, "dielectric_dependent_pbe0": 7.121, "dielectric_dependent_pbe0_with_vibrations": 6.915}, "cations": {"Mg": {"anions_around": 4.269, "median_bond_angstrom": 2.028}, "Si": {"anions_around": 4.0, "median_bond_angstrom": 1.637}}, "largest_force_left_ev_angstrom": 0.046, "structure_from_learned_potential": {"lattice_angstrom": [[11.7, 0.0, 0.0], [0.0, 11.7, 0.0], [0.0, 0.0, 11.7]], "sites_fractional": [["O", 0.1651, 0.0521, 0.2041], ["Si", 0.3984, 0.3494, 0.9276], ["O", 0.9591, 0.2584, 0.1684], ["Mg", 0.0418, 0.4759, 0.4071], ["O", 0.1069, 0.297, 0.7053], ["O", 0.2833, 0.9869, 0.4823], ["O", 0.5651, 0.8894, 0.9878], ["O", 0.2426, 0.8693, 0.0854], ["Mg", 0.2, 0.5062, 0.9774], ["Mg", 0.9603, 0.0057, 0.5433], ["O", 0.2224, 0.4804, 0.3797], ["O", 0.5533, 0.4968, 0.1359], ["N", 1.0, 0.5006, 0.7855], ["O", 0.4291, 0.5729, 0.5236], ["Si", 0.7078, 0.9338, 0.6455], ["O", 0.121, 0.8757, 0.8417], ["Si", 0.5513, 0.7544, 0.0216], ["N", 0.9208, 0.2293, 0.886], ["Mg", 0.1102, 0.209, 0.3849], ["Mg", 0.7046, 0.9577, 0.9385], ["Mg", 0.7926, 0.24, 0.1863], ["Si", 0.4242, 0.4487, 0.1401], ["Si", 0.4864, 0.6513, 0.4253], ["Si", 0.9706, 0.6307, 0.7326], ["Mg", 0.4994, 0.87, 0.2537], ["Mg", 0.9764, 0.8549, 0.7313], ["O", 0.844, 0.9227, 0.6445], ["Mg", 0.6607, 0.5368, 0.2628], ["Si", 0.1528, 0.9975, 0.7798], ["Mg", 0.9653, 0.1901, 0.721], ["O", 0.6976, 0.3749, 0.2712], ["O", 0.1588, 0.3283, 0.2416], ["O", 0.5268, 0.5532, 0.714], ["N", 0.1016, 0.8544, 0.3046], ["Mg", 0.5708, 0.094, 0.7686], ["O", 0.8882, 0.5408, 0.0242], ["O", 0.4136, 0.2209, 0.8701], ["O", 0.7425, 0.3013, 0.0233], ["O", 0.9359, 0.9923, 0.2182], ["Mg", 0.217, 0.7162, 0.8123], ["Si", 0.914, 0.5776, 0.1538], ["O", 0.1922, 0.6547, 0.2438], ["O", 0.3913, 0.3966, 0.265], ["O", 0.8157, 0.1036, 0.0618], ["Mg", 0.7934, 0.6519, 0.9312], ["Mg", 0.6444, 0.4311, 0.0093], ["Si", 0.266, 0.6124, 0.3555], ["Si", 0.0716, 0.7234, 0.273], ["O", 0.8023, 0.6167, 0.2213], ["Si", 0.8889, 0.2866, 0.5181], ["O", 0.0893, 0.4834, 0.5691], ["O", 0.305, 0.6057, 0.7083], ["O", 0.6551, 0.9082, 0.7735], ["O", 0.0181, 0.9977, 0.0106], ["O", 0.0136, 0.6537, 0.3888], ["O", 0.8229, 0.8864, 0.0489], ["O", 0.9879, 0.3173, 0.4247], ["O", 0.3269, 0.5321, 0.0904], ["O", 0.6817, 0.5418, 0.8833], ["Si", 0.2781, 0.9907, 0.1383], ["O", 0.0215, 0.8374, 0.5339], ["Si", 0.5501, 0.5684, 0.849], ["Mg", 0.1055, 0.8314, 0.0002], ["Si", 0.0355, 0.4123, 0.6756], ["O", 0.7652, 0.3339, 0.481], ["O", 0.4159, 0.3303, 0.063], ["O", 0.9122, 0.3562, 0.6369], ["O", 0.9924, 0.699, 0.1593], ["Mg", 0.7624, 0.7804, 0.1702], ["O", 0.3694, 0.1438, 0.6325], ["O", 0.3728, 0.391, 0.6449], ["O", 0.1856, 0.6759, 0.968], ["O", 0.5023, 0.4387, 0.8994], ["O", 0.6797, 0.7071, 0.0468], ["O", 0.9922, 0.48, 0.2238], ["Si", 0.9435, 0.7291, 0.4935], ["O", 0.0897, 0.7014, 0.7057], ["N", 0.2851, 0.2421, 0.4058], ["O", 0.5595, 0.2603, 0.4449], ["Mg", 0.1828, 0.6132, 0.5979], ["Mg", 0.9462, 0.4066, 0.9241], ["O", 0.4671, 0.7544, 0.133], ["O", 0.0366, 0.0285, 0.7082], ["Mg", 0.2673, 0.2774, 0.7417], ["O", 0.0511, 0.055, 0.4005], ["O", 0.3986, 0.6197, 0.3191], ["N", 0.6251, 0.6411, 0.4009], ["O", 0.2783, 0.3916, 0.8791], ["Si", 0.7954, 0.1954, 0.9478], ["Mg", 0.0624, 0.156, 0.9607], ["Mg", 0.178, 0.8582, 0.4615], ["O", 0.6546, 0.0627, 0.6206], ["Si", 0.9021, 0.9943, 0.0839], ["Mg", 0.5025, 0.8595, 0.8272], ["Mg", 0.3578, 0.0825, 0.3656], ["Mg", 0.4114, 0.2766, 0.5259], ["O", 0.453, 0.7916, 0.4315], ["O", 0.246, 0.9465, 0.6893], ["N", 0.4935, 0.6923, 0.8996], ["Si", 0.5133, 0.8953, 0.5044], ["Mg", 0.3066, 0.7029, 0.0922], ["O", 0.4314, 0.0125, 0.8384], ["O", 0.376, 0.9819, 0.2344], ["Si", 0.2738, 0.3556, 0.3224], ["O", 0.4473, 0.9228, 0.624], ["N", 0.6485, 0.8517, 0.5329], ["O", 0.8318, 0.7685, 0.424], ["Si", 0.3361, 0.0122, 0.6079], ["O", 0.508, 0.0042, 0.4185], ["Mg", 0.6364, 0.1008, 0.4591], ["Si", 0.0617, 0.9874, 0.2797], ["O", 0.6661, 0.8413, 0.2946], ["O", 0.8974, 0.1569, 0.5627], ["Si", 0.3436, 0.0971, 0.9038], ["Si", 0.0467, 0.3607, 0.1619], ["O", 0.6984, 0.1214, 0.8783], ["O", 0.3277, 0.0788, 0.0408], ["Si", 0.6789, 0.293, 0.3793], ["Si", 0.6929, 0.7702, 0.4142], ["Si", 0.4057, 0.5259, 0.6533], ["O", 0.8986, 0.7181, 0.8148], ["N", 0.2064, 0.111, 0.8524], ["O", 0.7248, 0.1686, 0.3319], ["O", 0.2308, 0.6933, 0.4613], ["O", 0.0834, 0.3931, 0.033], ["O", 0.9127, 0.6445, 0.5992]]}, "structure_after_r2scan": {"lattice_angstrom": [[11.655, 0.083, 0.285], [0.083, 11.444, -0.069], [0.285, -0.069, 12.006]], "sites_fractional": [["O", 0.1623, 0.0527, 0.2007], ["Si", 0.4121, 0.3397, 0.9238], ["O", 0.9633, 0.2494, 0.1668], ["Mg", 0.0465, 0.4786, 0.4201], ["O", 0.1024, 0.2994, 0.7101], ["O", 0.2701, 0.9973, 0.4699], ["O", 0.5725, 0.8846, 0.9879], ["O", 0.2488, 0.8632, 0.0925], ["Mg", 0.2116, 0.4976, 0.9842], ["Mg", 0.9297, 0.0066, 0.5106], ["O", 0.2203, 0.4789, 0.3757], ["O", 0.5599, 0.4875, 0.1359], ["N", 0.9992, 0.5115, 0.785], ["O", 0.4306, 0.5811, 0.5316], ["Si", 0.6911, 0.9368, 0.6396], ["O", 0.177, 0.8754, 0.8559], ["Si", 0.5557, 0.7485, 0.026], ["N", 0.9209, 0.2364, 0.893], ["Mg", 0.1084, 0.2066, 0.3845], ["Mg", 0.7127, 0.9487, 0.9301], ["Mg", 0.7937, 0.2365, 0.1916], ["Si", 0.4306, 0.4396, 0.1358], ["Si", 0.4856, 0.6506, 0.4265], ["Si", 0.9692, 0.6418, 0.7306], ["Mg", 0.4977, 0.8684, 0.2558], ["Mg", 0.958, 0.867, 0.7106], ["O", 0.8286, 0.9321, 0.6273], ["Mg", 0.6622, 0.5352, 0.2598], ["Si", 0.1524, 0.9964, 0.7928], ["Mg", 0.9668, 0.1836, 0.7337], ["O", 0.7098, 0.3753, 0.2838], ["O", 0.1607, 0.3248, 0.2371], ["O", 0.5279, 0.5548, 0.7179], ["N", 0.1001, 0.8553, 0.3074], ["Mg", 0.5698, 0.0945, 0.7849], ["O", 0.8975, 0.5455, 0.0239], ["O", 0.4305, 0.2073, 0.8684], ["O", 0.7364, 0.2961, 0.0363], ["O", 0.9338, 0.9759, 0.208], ["Mg", 0.2121, 0.7111, 0.8177], ["Si", 0.9199, 0.5787, 0.1519], ["O", 0.1988, 0.6535, 0.2457], ["O", 0.3918, 0.3867, 0.2561], ["O", 0.8202, 0.0996, 0.0632], ["Mg", 0.8009, 0.6523, 0.9301], ["Mg", 0.6535, 0.434, 0.0046], ["Si", 0.267, 0.6119, 0.3548], ["Si", 0.0742, 0.7219, 0.2732], ["O", 0.8044, 0.6187, 0.2188], ["Si", 0.8919, 0.2906, 0.5286], ["O", 0.0983, 0.4876, 0.5743], ["O", 0.3049, 0.612, 0.7121], ["O", 0.6478, 0.9055, 0.768], ["O", 0.0276, 0.9941, 0.009], ["O", 0.0124, 0.6524, 0.3882], ["O", 0.8288, 0.8781, 0.0384], ["O", 0.9885, 0.3215, 0.4307], ["O", 0.3346, 0.5265, 0.0903], ["O", 0.6916, 0.5413, 0.876], ["Si", 0.2804, 0.9904, 0.1373], ["O", 0.0123, 0.8456, 0.5295], ["Si", 0.5579, 0.5632, 0.848], ["Mg", 0.1197, 0.8326, 0.0028], ["Si", 0.0351, 0.4182, 0.6776], ["O", 0.7649, 0.3265, 0.4936], ["O", 0.4252, 0.3216, 0.0557], ["O", 0.9108, 0.3719, 0.6374], ["O", 0.0005, 0.6987, 0.1624], ["Mg", 0.7625, 0.7811, 0.1661], ["O", 0.3474, 0.1545, 0.6251], ["O", 0.3727, 0.3949, 0.6467], ["O", 0.1889, 0.6675, 0.9722], ["O", 0.5175, 0.4285, 0.8948], ["O", 0.6832, 0.6985, 0.0498], ["O", 0.9939, 0.4773, 0.216], ["Si", 0.9399, 0.7317, 0.4914], ["O", 0.0874, 0.7177, 0.7065], ["N", 0.2807, 0.243, 0.4025], ["O", 0.5579, 0.2696, 0.4481], ["Mg", 0.1892, 0.6225, 0.6016], ["Mg", 0.9584, 0.4108, 0.9232], ["O", 0.4698, 0.7516, 0.137], ["O", 0.0175, 0.0164, 0.7645], ["Mg", 0.2647, 0.2756, 0.7413], ["O", 0.0275, 0.062, 0.384], ["O", 0.403, 0.6091, 0.3261], ["N", 0.6253, 0.6401, 0.3995], ["O", 0.2923, 0.3847, 0.88], ["Si", 0.797, 0.1944, 0.9554], ["Mg", 0.0629, 0.1641, 0.9658], ["Mg", 0.1715, 0.8631, 0.458], ["O", 0.6358, 0.0691, 0.6255], ["Si", 0.9064, 0.9866, 0.0772], ["Mg", 0.5026, 0.849, 0.8401], ["Mg", 0.3568, 0.0867, 0.3578], ["Mg", 0.401, 0.2835, 0.5215], ["O", 0.448, 0.7941, 0.4234], ["O", 0.2081, 0.9689, 0.6675], ["N", 0.4972, 0.6835, 0.9112], ["Si", 0.4991, 0.9004, 0.499], ["Mg", 0.3138, 0.6992, 0.0872], ["O", 0.4255, 0.9981, 0.8359], ["O", 0.3783, 0.9868, 0.2277], ["Si", 0.2718, 0.3522, 0.3159], ["O", 0.4207, 0.9283, 0.6106], ["N", 0.635, 0.8579, 0.5277], ["O", 0.8279, 0.7714, 0.4279], ["Si", 0.3127, 0.023, 0.5948], ["O", 0.5006, 0.0107, 0.4149], ["Mg", 0.6235, 0.1058, 0.4659], ["Si", 0.0555, 0.986, 0.2711], ["O", 0.6669, 0.8423, 0.2944], ["O", 0.9118, 0.1604, 0.5762], ["Si", 0.3418, 0.0909, 0.9019], ["Si", 0.0505, 0.3539, 0.1598], ["O", 0.7056, 0.1166, 0.8844], ["O", 0.3253, 0.076, 0.0363], ["Si", 0.6851, 0.2942, 0.3897], ["Si", 0.6894, 0.7719, 0.4115], ["Si", 0.4089, 0.5302, 0.6578], ["O", 0.8891, 0.7323, 0.8081], ["N", 0.2092, 0.1182, 0.853], ["O", 0.7296, 0.1639, 0.3437], ["O", 0.2277, 0.6949, 0.4596], ["O", 0.0916, 0.3792, 0.0309], ["O", 0.9153, 0.6507, 0.5997]]}, "run_times": ["r²SCAN and HSE06 on the channel's crystal in our DFT code (8 atoms): 8 s on 16 vCPUs (Intel Xeon).", "melt, quench and vibrations of the glass with PET-MAD, 6 runs (126 atoms): 2,773 to 2,915 s each on 4 vCPUs (AMD EPYC).", "r²SCAN relaxation of the glass in our DFT code, 6 runs (126 atoms): 111 to 414 s each on 16 vCPUs (AMD EPYC).", "levels of the glass in our DFT code, once with HSE06 and twice with dielectric-dependent PBE0, 6 runs (126 atoms): 285 to 457 s each on 16 vCPUs (AMD EPYC).", "melt and quench of the insulator on the channel with PET-MAD, 10 runs (296 atoms): 785 to 2,644 s each on 16 vCPUs (AMD EPYC, Intel Xeon).", "r²SCAN relaxation of the stack in our DFT code, 10 runs (392 atoms): 193 to 670 s each on 16 vCPUs (AMD EPYC, Intel Xeon)."]}